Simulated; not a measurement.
{"material": "amorphous SiO₂/largely crystalline HfO₂ with an oxide layer of 75% Zr and 25% Hg", "family": "dipole layers between amorphous silica and largely crystalline hafnia", "design": {"dopant": "Zr", "codopant": "Hg", "share": 25}, "added_cations_1e14_per_cm2": {"Hg": 1.81, "Zr": 5.44}, "method": "Learned potentials made this structure. NEP89 quenched the two films, and PET-MAD relaxed them, and then, with every mass set to 25 u, melted the middle of the stack at 5000 K, held it at 3200 K for 4.5 ps, cooled it to 1400 K in 9 ps and then to 100 K, and relaxed it. r²SCAN at 500 eV (PAW, Γ point, dipole correction) then relaxed it for up to 12 steps, towards 0.12 eV/Å. Atoms tagged 0 stayed where the potentials put them, and those tagged 2 moved as one body. The undoped stacks' and crystalline oxides' values were calculated beforehand in the DFT code, with the same PAW files. A threshold shift is the vacuum step of a blank, which is the same stack with a layer of HfO₂, less this stack's.", "check_against_measurements": "This method missed its check: for six elements, differences between mean shifts were 0.32 V off, where 0.25 was allowed and predicting no change gives 0.44. That supports a large change's direction, and not its size. The other quantities are unchecked. No measured shift was compared for Hg. No measured shift was compared for Zr.", "limits": "There is no silicon channel, gate metal or fixed charge, and the layer was put at the interface by hand. The potentials have no explicit long-range electrostatics. PET-MAD's energies favour large dipoles more than r²SCAN's do, so it probably exaggerates differences between layers. The slab's free faces can set its gap. The melt's height is fixed by an assumed volume for each oxide, which the added thickness mostly repeats.", "note": "This is one small glass. Its step scatters from glass to glass by 0.6 to 1.2 V, depending on the layer, so only the mean of many is a prediction. A state's shares are as the DFT code divides it among the atoms, and another division would give other shares.", "zero_of_the_shifts": "The blank only adds HfO₂ to HfO₂, which should shift nothing, yet its vacuum step lies 0.26 ± 0.05 V from that of the stack with no layer, for an unknown cause. So the zero of these shifts is unsure by about that much, and those from the blank were mostly more negative than the measured ones.", "threshold_shift_of_all_cells_V": {"mean": -0.465, "standard_error": 0.078, "cells": 104, "mean_from_the_stack_with_no_layer": -0.166}, "r2SCAN": {"vacuum_step_hafnia_less_silica_eV": -2.034, "slab_gap_eV": 4.01, "highest_filled_state_shares": {"O": 0.93, "Si": 0.01, "Hf": 0.01, "Zr": 0.04, "Hg": 0.0}, "lowest_empty_state_shares": {"O": 0.4, "Si": 0.0, "Hf": 0.58, "Zr": 0.02, "Hg": 0.0}, "threshold_shift_V": 0.889, "largest_force_left_eV_per_angstrom": 0.157, "dopants": {"Hg": {"effective_coordination_number": 1.98, "oxygen_bond_angstrom": 1.992, "share_of_its_oxygens_on_Si": 0.75, "share_of_its_oxygens_on_Hf": 0.0}, "Zr": {"effective_coordination_number": 5.27, "oxygen_bond_angstrom": 2.094, "share_of_its_oxygens_on_Si": 0.26, "share_of_its_oxygens_on_Hf": 0.67}}, "Si_O_Si_bridges": 43, "oxygens_on_one_Si": 10, "O_O_bonds": 0}, "structure_from_the_learned_potentials": {"cell_angstrom": [10.5, 10.5, 29.0], "elements": "O O O O O O O O O Si O O Si Si O Si Si Si O O O O O O O Si O O O O O Si O O O O O O O O O O Si Si Si O Si O O O Si O O O Si Si O O Si Si Si O Si O Si Si O O Si O Si Si O Hf O O Hf Hf Hf O O Hf Hf O O O O Hf O O O O Hf Hf Hf Hf Hf O O O O Hf Hf O O O Hf O Hf O O O Hf Hf O O Hf O O Hf O Hf O O O Hf Hf O O O O O O Hf O O O O O O O O O O O Zr Zr Zr O Zr O O O O Zr O O O O O O Hg O Hg Zr O", "tags": "0110111011010100010100100010011100100001110011011111110100010000010011112111221212211112112211111122211222221222112122222212122111112212221211111111111111111111111111", "positions_angstrom": [[2.528, 2.356, 7.768], [2.223, 9.213, 13.642], [9.515, 10.269, 10.844], [9.384, 2.866, 5.495], [2.937, 2.602, 12.044], [1.447, 0.478, 11.922], [5.918, 8.467, 10.694], [5.701, 1.542, 8.153], [5.164, 1.938, 10.779], [2.439, 8.723, 9.422], [9.777, 0.232, 5.765], [1.306, 5.89, 10.878], [1.121, 2.605, 8.542], [0.79, 9.572, 14.396], [4.651, 5.591, 5.226], [5.046, 5.304, 8.38], [5.757, 1.38, 6.541], [10.212, 9.478, 9.623], [10.267, 6.33, 7.581], [10.113, 9.303, 13.318], [6.161, 8.542, 7.883], [0.676, 4.146, 8.386], [5.467, 8.334, 13.479], [8.3, 8.687, 6.214], [2.06, 7.514, 8.366], [2.782, 2.344, 6.15], [3.988, 0.149, 12.246], [6.246, 7.569, 5.44], [6.214, 5.723, 7.348], [10.204, 7.904, 10.027], [1.276, 9.852, 9.278], [10.304, 6.454, 10.722], [2.756, 3.814, 5.462], [6.211, 10.37, 6.066], [7.544, 2.443, 9.761], [10.495, 1.789, 7.701], [9.468, 9.701, 8.22], [2.093, 6.323, 6.056], [4.251, 1.66, 5.927], [2.543, 8.616, 11.088], [1.133, 2.29, 10.114], [3.952, 9.137, 9.024], [6.706, 8.83, 6.386], [8.045, 3.649, 6.082], [2.581, 9.843, 12.179], [8.813, 1.043, 13.098], [3.29, 5.213, 6.044], [0.366, 2.838, 12.68], [0.673, 8.563, 15.654], [4.835, 6.636, 9.277], [4.337, 1.759, 12.16], [5.465, 4.022, 9.257], [7.681, 9.232, 12.423], [9.654, 6.55, 12.188], [1.117, 7.121, 7.095], [9.035, 10.106, 12.404], [1.428, 1.684, 5.501], [7.371, 4.934, 5.254], [9.78, 4.975, 8.347], [1.415, 2.103, 11.705], [6.162, 5.963, 5.743], [6.855, 2.518, 6.105], [9.676, 9.382, 6.649], [8.59, 4.231, 7.522], [10.389, 1.69, 6.069], [5.281, 8.208, 9.214], [3.717, 4.89, 7.574], [0.492, 8.458, 6.404], [6.48, 8.178, 12.203], [9.359, 5.405, 9.855], [5.95, 2.473, 9.465], [8.374, 6.067, 13.036], [3.552, 9.033, 23.774], [3.679, 3.93, 17.866], [5.342, 10.262, 18.175], [8.803, 5.394, 18.282], [1.803, 2.632, 23.344], [1.804, 7.881, 23.342], [10.386, 4.0, 17.71], [7.055, 6.592, 23.711], [3.668, 2.698, 19.488], [3.552, 5.217, 22.244], [5.303, 7.88, 23.343], [0.082, 0.241, 20.115], [3.736, 8.132, 16.458], [6.979, 2.658, 19.818], [7.057, 5.402, 20.108], [0.057, 10.467, 22.243], [10.459, 5.806, 16.501], [5.199, 5.259, 18.216], [0.051, 3.783, 23.768], [5.302, 9.347, 21.955], [1.761, 1.68, 19.651], [5.344, 1.408, 19.528], [5.228, 6.616, 19.699], [0.004, 9.4, 18.558], [7.042, 4.176, 18.317], [7.07, 0.144, 20.056], [0.054, 6.593, 23.71], [3.554, 1.343, 23.717], [1.804, 4.096, 21.952], [7.182, 9.369, 18.267], [5.25, 8.942, 15.356], [8.806, 9.351, 21.951], [1.805, 1.37, 21.762], [8.806, 6.622, 21.756], [8.803, 2.63, 23.337], [0.054, 9.034, 23.768], [8.772, 1.638, 19.587], [7.05, 3.781, 23.764], [5.3, 1.368, 21.756], [7.054, 1.341, 23.708], [8.909, 6.771, 19.709], [1.874, 6.708, 19.624], [5.303, 6.619, 21.759], [0.023, 8.049, 20.021], [5.302, 2.631, 23.338], [8.803, 4.1, 21.949], [8.809, 1.371, 21.755], [0.053, 5.216, 22.242], [1.806, 6.618, 21.759], [7.054, 10.465, 22.242], [0.012, 2.756, 19.634], [3.553, 3.784, 23.77], [2.488, 6.073, 14.651], [7.052, 5.216, 22.242], [3.553, 10.466, 22.248], [0.189, 5.528, 20.004], [1.754, 2.947, 17.896], [6.936, 7.86, 19.521], [3.488, 5.497, 20.191], [3.444, 0.225, 19.97], [1.806, 9.345, 21.95], [8.805, 7.883, 23.339], [8.827, 0.114, 18.151], [3.553, 6.591, 23.714], [0.054, 1.342, 23.714], [5.301, 4.098, 21.948], [1.536, 0.364, 18.007], [7.054, 9.032, 23.768], [8.682, 2.917, 17.921], [8.979, 8.048, 17.968], [2.293, 5.578, 17.85], [0.754, 0.642, 14.885], [5.111, 2.238, 13.486], [3.336, 9.533, 18.009], [8.399, 6.564, 16.41], [5.751, 2.142, 15.403], [3.568, 3.005, 16.046], [1.998, 1.636, 16.21], [8.468, 4.407, 13.146], [7.159, 5.105, 16.467], [5.599, 2.675, 17.643], [3.395, 0.229, 16.266], [9.434, 2.574, 14.23], [7.045, 6.624, 12.269], [0.101, 2.992, 15.908], [1.618, 8.186, 18.095], [3.784, 7.948, 19.37], [6.01, 0.236, 15.421], [8.505, 6.73, 14.474], [1.968, 5.938, 12.756], [7.627, 2.601, 15.109], [8.032, 3.418, 11.403], [1.767, 6.889, 16.226], [6.752, 8.241, 16.518]]}, "structure_after_r2SCAN": {"cell_angstrom": [10.5, 10.5, 29.0], "elements": "O O O O O O O O O Si O O Si Si O Si Si Si O O O O O O O Si O O O O O Si O O O O O O O O O O Si Si Si O Si O O O Si O O O Si Si O O Si Si Si O Si O Si Si O O Si O Si Si O Hf O O Hf Hf Hf O O Hf Hf O O O O Hf O O O O Hf Hf Hf Hf Hf O O O O Hf Hf O O O Hf O Hf O O O Hf Hf O O Hf O O Hf O Hf O O O Hf Hf O O O O O O Hf O O O O O O O O O O O Zr Zr Zr O Zr O O O O Zr O O O O O O Hg O Hg Zr O", "tags": "0110111011010100010100100010011100100001110011011111110100010000010011112111221212211112112211111122211222221222112122222212122111112212221211111111111111111111111111", "positions_angstrom": [[2.528, 2.356, 7.768], [2.176, 9.216, 13.633], [9.513, 10.264, 10.811], [9.384, 2.866, 5.495], [2.908, 2.541, 12.07], [1.429, 0.437, 11.888], [6.047, 8.47, 10.54], [5.701, 1.542, 8.153], [5.095, 1.917, 10.709], [2.436, 8.711, 9.417], [9.777, 0.232, 5.765], [1.46, 5.887, 10.631], [1.121, 2.605, 8.542], [0.76, 9.685, 14.352], [4.651, 5.591, 5.226], [5.046, 5.304, 8.38], [5.757, 1.38, 6.541], [10.218, 9.456, 9.614], [10.267, 6.33, 7.581], [10.084, 9.322, 13.313], [6.161, 8.542, 7.883], [0.676, 4.146, 8.386], [5.554, 7.923, 13.15], [8.3, 8.687, 6.214], [2.06, 7.514, 8.366], [2.782, 2.344, 6.15], [3.978, 0.099, 12.217], [6.246, 7.569, 5.44], [6.214, 5.723, 7.348], [10.211, 7.891, 10.06], [1.279, 9.842, 9.272], [10.434, 6.406, 10.653], [2.756, 3.814, 5.462], [6.211, 10.37, 6.066], [7.53, 2.384, 9.766], [10.495, 1.789, 7.701], [9.468, 9.701, 8.22], [2.093, 6.323, 6.056], [4.251, 1.66, 5.927], [2.528, 8.581, 11.081], [1.136, 2.266, 10.102], [3.944, 9.14, 9.029], [6.706, 8.83, 6.386], [8.045, 3.649, 6.082], [2.564, 9.813, 12.16], [8.763, 1.037, 13.004], [3.29, 5.213, 6.044], [0.322, 2.795, 12.63], [0.667, 8.768, 15.696], [4.799, 6.636, 9.267], [4.318, 1.708, 12.098], [5.496, 4.031, 9.255], [7.713, 9.141, 12.363], [9.961, 6.349, 12.195], [1.117, 7.121, 7.095], [9.014, 10.093, 12.357], [1.428, 1.684, 5.501], [7.371, 4.934, 5.254], [9.78, 4.975, 8.347], [1.388, 2.064, 11.688], [6.162, 5.963, 5.743], [6.855, 2.518, 6.105], [9.676, 9.382, 6.649], [8.59, 4.231, 7.522], [10.389, 1.69, 6.069], [5.265, 8.196, 9.165], [3.717, 4.89, 7.574], [0.492, 8.458, 6.404], [6.643, 8.009, 11.961], [9.394, 5.396, 9.857], [5.944, 2.472, 9.452], [8.529, 5.989, 12.848], [3.796, 8.937, 23.364], [3.9, 4.027, 17.631], [5.635, 10.306, 17.787], [8.974, 5.43, 17.962], [2.047, 2.536, 22.934], [2.048, 7.785, 22.931], [10.599, 4.113, 17.579], [7.299, 6.496, 23.3], [3.887, 2.666, 19.203], [3.796, 5.121, 21.833], [5.547, 7.784, 22.932], [0.316, 0.168, 19.694], [3.911, 8.309, 16.029], [7.21, 2.592, 19.446], [7.246, 5.314, 19.724], [0.301, 10.371, 21.833], [10.695, 5.936, 16.227], [5.475, 5.319, 17.763], [0.295, 3.687, 23.357], [5.546, 9.251, 21.544], [1.982, 1.67, 19.291], [5.565, 1.412, 19.161], [5.51, 6.605, 19.299], [0.261, 9.399, 18.046], [7.257, 4.132, 17.923], [7.334, 0.077, 19.687], [0.298, 6.497, 23.3], [3.798, 1.247, 23.306], [2.048, 4.0, 21.542], [7.438, 9.353, 17.946], [5.576, 8.601, 14.992], [9.05, 9.255, 21.54], [2.049, 1.274, 21.352], [9.05, 6.526, 21.346], [9.047, 2.534, 22.927], [0.298, 8.938, 23.358], [9.011, 1.581, 19.211], [7.294, 3.685, 23.353], [5.544, 1.272, 21.346], [7.298, 1.245, 23.297], [9.174, 6.818, 19.338], [2.181, 6.779, 19.228], [5.547, 6.523, 21.348], [0.322, 8.004, 19.568], [5.546, 2.535, 22.927], [9.047, 4.004, 21.539], [9.053, 1.275, 21.344], [0.297, 5.12, 21.832], [2.05, 6.522, 21.348], [7.298, 10.369, 21.831], [0.228, 2.716, 19.37], [3.797, 3.688, 23.359], [2.709, 6.154, 14.372], [7.296, 5.12, 21.832], [3.797, 10.37, 21.837], [0.486, 5.46, 19.49], [1.971, 3.082, 17.674], [7.223, 7.836, 19.228], [3.754, 5.432, 19.747], [3.667, 0.172, 19.557], [2.05, 9.249, 21.54], [9.049, 7.787, 22.928], [9.042, 0.123, 17.724], [3.797, 6.496, 23.304], [0.298, 1.246, 23.303], [5.545, 4.002, 21.537], [1.733, 0.454, 17.595], [7.298, 8.936, 23.357], [8.95, 2.952, 17.654], [9.194, 8.075, 17.634], [2.57, 5.722, 17.457], [0.756, 0.768, 14.75], [5.149, 2.19, 13.381], [3.603, 9.673, 17.601], [8.621, 6.564, 16.104], [5.696, 1.842, 15.265], [3.686, 3.235, 15.777], [2.124, 1.9, 15.929], [8.503, 4.352, 13.126], [7.496, 5.01, 16.083], [5.725, 2.68, 17.37], [3.724, 0.656, 16.094], [9.429, 2.512, 14.223], [7.347, 6.518, 11.854], [0.271, 3.127, 15.728], [1.972, 8.287, 17.775], [4.098, 7.948, 18.966], [6.088, -0.073, 14.961], [8.473, 6.847, 14.184], [2.209, 5.956, 12.483], [7.625, 2.335, 15.097], [8.067, 3.313, 11.41], [1.957, 6.991, 15.908], [6.964, 8.055, 16.33]]}, "run_times": ["melt and quench of 2 cells with the learned potential PET-MAD, 64 runs (166 atoms): 2,075 to 6,027 s each on 4 vCPUs (AMD EPYC, Intel Xeon).", "r²SCAN relaxation, 120 runs (166 atoms): 161 to 1,134 s each on 16 vCPUs (AMD EPYC, Intel Xeon).", "HSE06 single point, 3 runs (166 atoms): 475 to 554 s each on 16 vCPUs (AMD EPYC)."]}